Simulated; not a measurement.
{"formula": "SrCrThN4", "space_group": "P2_1/m", "property": "Bader charges", "method": {"name": "r²SCAN, with Bader's analysis of the density", "program": "our DFT code", "known_error": "In our tests on over 100 crystals, our DFT code's and VASP's mean charges of an element differed by 0.01 e in the median, and by about 0.3 e at most, in perchlorates, where our DFT code's match a calculation with all the electrons."}, "notes": ["Sites are numbered by element in the order of the structure's list, and are given only where an element's atoms differ by 0.05 e or more.", "A Bader charge is not an oxidation state: in a salt it's usually smaller, and in an alloy it also counts how the atoms share the space.", "Our own script averages the atoms' charges, and gives any maximum of the density on a bond between two like atoms of a non-metal or metalloid to those atoms.", "The values leave out spin–orbit coupling.", "The remaining notes are on the crystal's structure and ground state.", "The gap in r²SCAN is typically 20 to 30% too narrow, by our tests."], "structure": {"cell": {"a": 5.868, "b": 5.501, "c": 7.142, "beta": 106.24}, "sites": [["Sr", "2e", 0.2144, 0.25, 0.4254], ["Cr", "2e", 0.7271, 0.25, 0.8091], ["Th", "2e", 0.2671, 0.25, 0.9419], ["N", "2e", 0.9038, 0.25, 0.0458], ["N", "2e", 0.9233, 0.25, 0.6664], ["N", "4f", 0.4603, 0.5056, 0.219]], "relaxed_in": "r²SCAN", "starting_structure": "a calculated one from the Alexandria database"}, "values": {"mean_charges_e": {"Sr": 1.57, "Cr": 1.73, "Th": 2.48, "N": -1.44}, "charges_of_unlike_sites_e": {"N1": -1.4, "N2": -1.5, "N3": -1.44}, "mean_basin_volumes_Å3": {"Sr": 18.4, "Cr": 7.4, "Th": 18.4, "N": 16.6}}, "ground_state": {"method": "r²SCAN", "program": "our DFT code", "energy_above_hull_meV_per_atom": 41, "magnetic_order": "none"}, "run_times": {"this_property": ["Our DFT code, r²SCAN single point with Bader charges (14 atoms, 200 k-points): 9 s on 16 vCPUs (Intel Xeon)."]}}